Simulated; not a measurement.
{"formula": "ZrMoO4", "space_group": "I4_1/amd", "property": "band gap and magnetic moments under pressure", "method": {"name": "r²SCAN+U (U = 2.7 eV on Mo), from cells of slightly less and more volume with the shape and atoms relaxed, at 0 K", "program": "dft", "known_error": "In our tests of r²SCAN on nine mostly stiff crystals without moments, the gap's dE/d ln V was on average 1.0 eV from the measured one and its dE/dP 7 meV per GPa, though a soft crystal's error per GPa can be many times that, and those tests say nothing of a magnet's slopes."}, "notes": ["The remaining notes are on the crystal's structure and ground state.", "The gap in r²SCAN+U may be too narrow, but a U on Mo or W can also open a gap in a crystal that is really a metal.", "r²SCAN+U can choose the wrong magnetic order, or give one to a crystal that really has none."], "caution": "Some of these results are doubtful; see the notes after them.", "values": {"gap_slope_with_pressure_meV_per_GPa": 0.8, "gap_slope_with_log_volume_eV": -0.21, "least_direct_gap_slope_with_log_volume_eV": -1.13, "log_moment_slope_with_log_volume": 0.32, "hydrostatic_bulk_modulus_GPa": 270}, "structure": {"origin_choice": 2, "cell": {"a": 5.018, "c": 10.034}, "sites": [["Zr", "4a", 0, 0.75, 0.125], ["Mo", "4b", 0, 0.25, 0.375], ["O", "16f", 0.2562, 0, 0]], "relaxed_in": "r²SCAN+U (U = 2.7 eV on Mo)", "starting_structure": "a calculated one from the Alexandria database"}, "ground_state": {"method": "r²SCAN+U", "program": "dft", "energy_above_hull_meV_per_atom": 46, "band_gap_eV": 2.77, "magnetic_order": "ferromagnetic"}, "notes_on_the_results": {"notes": ["With 2% less and more volume (steps of 0.02 in ln V), and the shape and atoms relaxed, in the same magnetic order, the pressure changes by +5.64 and −5.18 GPa, which is a bulk modulus of 270 GPa. Each 1% of volume changes a by 0.33% and c by 0.33%.", "The r²SCAN+U gap changes by +2 meV when squeezed and by −6 meV when stretched, so dE/d ln V is −0.21 eV and dE/dP is 0.8 meV per GPa. The two sides differ, so that slope is rough.", "The least direct gap changes by +20 meV when squeezed and by −25 meV when stretched, so its dE/d ln V is −1.13 eV and its dE/dP is 4.2 meV per GPa.", "The integral of the spin density's size, which is 0.36 μB per atom, changes by −0.62% when squeezed and by +0.68% when stretched, so d ln m/d ln V is 0.32. The net moment doesn't change.", "A slope of under 1 eV in the volume is within the method's error, so even its sign is unsure.", "The remaining notes are on the crystal's structure and ground state.", "The gap depends on the magnetic order: on the k-points of the final runs in r²SCAN+U, an order with opposed spins at +1.4 meV per Mo has a gap about 0.4 eV wider than the given order's."]}, "run_times": {"this_property": ["r²SCAN+U relaxation in a fixed cell, 5 runs (12 atoms, 288 k-points, spin-polarised): from 7 s (2 steps) to 13 s (3 steps) on 16 vCPUs (AMD EPYC), summing to 44 s.", "r²SCAN+U single point with band energies, 3 runs (12 atoms, 288 k-points, spin-polarised): from 20 s (bands at 23 k-points) to 21 s (bands at 24 k-points) on 4 vCPUs (AMD EPYC), summing to 61 s.", "Together these used 16 vCPU-minutes."]}}